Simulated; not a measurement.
{"property": "capture of carriers at a defect's level", "host": "β-Ga₂O₃", "formula": "Ga2O3", "space_group": "C2/m", "defect": "Hf on a site of Ga next to a vacancy of O", "symbol": "Hf_Ga–v_O", "level": "(+2/+1)", "lies_on": "site 2 of Ga's 2 kinds (6 O at a mean 2.00 Å in the crystal) and site 3 of O's 3 kinds (3 Ga at a mean 1.87 Å in the crystal)", "method": "Every value is calculated by DFT, and not measured, in our plane-wave PAW DFT code. Each is under its method's name: the screened hybrid HSE06; DD-r²SCAN, which is r²SCAN with a share of 1/ε∞ = 0.265 of unscreened exact exchange; the middle-range hybrid HISS; or plain r²SCAN, whose gap is too narrow. The cell has 170 sites, on r²SCAN's lattice, with one mean-value k-point and smooth cutoffs centred on 510 eV (HSE06 and HISS) and 540 eV (DD-r²SCAN and r²SCAN). Each charge's start came from a search of many sites, shapes and spins in r²SCAN and HSE06, on an earlier build. HSE06 relaxed those starts. To find two states that a downhill path joins, one charge's structure is then given the other charge and relaxed. Each method relaxed both states at those spins, and followed each along the line through the minima, with closed shells kept unpolarised. Lower electronic states were searched for at both minima's structures, and not at the other points. The points take a looser SCF tolerance than the default, which moved a test's energy by under 0.2 meV. Where the carrier leaves its orbital on the defect, the difference of the two curves is extended as a straight line. Levels have Kumagai and Oba's correction (Phys. Rev. B 89, 195205), and count from that method's own band edges. The ions beyond the cell are added, as a second vibration that a point charge displaces, to the relaxation energies, Huang–Rhys factors, light, barriers and cross-sections. Cross-sections follow Alkauskas, Yan and Van de Walle (Phys. Rev. B 90, 075202), on each method's anharmonic curves. All take HSE06's electron–phonon coupling with the bands within 26 meV of the edge, uncorrected for the cell's charge, and a point charge's Sommerfeld factor at HSE06's harmonic mean mass. That analysis is by our own code. There is no spin–orbit coupling, dispersion term, vibrational entropy or narrowing of the gap by vibrations.", "lab_check": {"result": "This kind missed most of the marks that were set before it was compared with measurements. Only its levels passed. The figures are HSE06's, mostly for Si, Ge and GaN, and no gate oxide or silicon nitride was checked.", "levels": "Passed in HSE06 and DD-r²SCAN, and missed in the other two. 55 of 57 were found, and missed by 0.13 eV on average (10% of the gap), and by up to 0.67. DD-r²SCAN's missed by 0.13, HISS's by 0.18 and r²SCAN's by 0.28. Differences within a host missed by 0.14 eV, which is 90% of their mean size, though those over 0.2 eV had the right sign in 93% of pairs. The only three in oxides (Ga₂O₃ and ZnO) were all about 0.4 eV too shallow (34 to 71% of their depth). HSE06's gaps of GaN and AlN are 8% too narrow, and the other hybrids' 5 to 16% too wide. Oxides' gaps may be further off.", "relaxation_energies": "Missed. 20 were too large by 0.17 eV on average (53% of the measured mean), as an offset and not a factor, and the other hybrids' were larger still. In GaN about 0.07 eV of that comes from how the measured ones are defined. Changes within a host were good to 28%, and those over 0.1 eV had the right sign in 96% of pairs. Ten phonon energies were 37% too low, largely as they leave out the ions beyond the cell.", "light": "Missed. All 16 energies were too low, by 0.45 eV on average (17%; DD-r²SCAN's missed by 12% and HISS's by 11%) and by up to 1.3 in ZnO, though changes over 0.2 eV within a host all had the right sign. Ten widths in GaN were within 11% on average, but their order was unreliable.", "cross_sections": "Missed badly. 30 of 44 got a value. The 16 that release under three times their relaxation energy were off by a median factor of 10, and by up to 10⁵. The other 14 were off by a median factor of about 6,000, and by up to 10¹⁰ or more, nearly all too low, as were all 7 at attractive centres.", "barriers": "Missed. The cross-sections' own had a value for only 11, which missed by 0.02 eV on average, or as much as their size. Of the 16 classical barriers on the curves, 8 were under 0.1 eV, and the rest were 0.12 to 2.3 eV. So a high barrier or a small cross-section here doesn't show that the real capture is slow."}, "known_error": "A random sample, of 69 levels of 25 defects, was repeated in HSE06 in a cell about twice as large, at one k-point. In gaps over 2 eV the levels moved by 0.3% of the gap on average, the relaxation energies by 1.5% of their mean and the barriers by 5% of theirs. In narrower gaps those were 1.3%, 7% and 27%, the last mostly in a few cases. Cross-sections typically moved under twofold, but at worst by over 10⁵ (in Ge). By the later, fuller set of those repeats, about one in nine distances between the minima, and one in seven Huang–Rhys factors, moved by 10% or more. Searching 26 crossings in all coordinates changed their barriers by about 20% of their mean, and lowered 5 by over 0.1 eV. In a small cell, VASP's HSE06 repeated 172 sums of the two relaxation energies to 0.3% of their mean in the wider gaps, and to 0.5% in the narrower. In one more it ended in another electronic state, and was 55% higher. A barrier that rests on an extended curve is rough. Searching 61 defects again, with three times the random moves, found a lower state at 7 of their 183 stable charges (4%).", "definitions": "Q is the mass-weighted distance along the straight line from the higher charge's minimum (x = 0) to the lower's (x = 1). A charge's relaxation energy is its energy at the other's structure above its own minimum. Its phonon energy is from the cell's curvature along Q about that minimum, and its Huang–Rhys factor counts the phonons in its relaxation. A barrier on the curves is the least classical energy at which the two states meet, with the carrier at its band's edge. Tunnelling or a crossing off the line can make a real activation energy far lower, and a repulsive centre's field adds to it. Marcus's is (released − λ)²/4λ, for the mean relaxation energy λ, where the two are within twofold. A capture is inverted if it releases more than the final charge's relaxation energy. Light's energies are vertical ones, between the level and that band's edge. They're given where they lie in the gap and both charges keep the carrier on the defect, and don't show that it glows. A width is at half height, for a Gaussian. It takes one vibration along the line for all those in the cell, and so is narrower than they would give wherever soft and stiff ones both take part. A cross-section is for direct capture by many phonons alone, into one final structure, and is the coefficient over √(3kT/m), with the density-of-states mass. It leaves out capture through excited or hydrogen-like states, other vibrations, Auger capture and light, so a real one can be far larger. The carrier is taken to be in its band, though many oxides trap holes by themselves. A host's atom between the sites, with an empty site beside it, has sometimes just swung aside by about 1 Å, with its bonds whole. A small v is a vacancy.", "notes_with_values_in_HSE06_unless_they_name_another_method": ["In this host HSE06 traps a hole with no defect, about 0.24 eV from its band's edge. So a defect binds one only by as much as its level is deeper than that.", "Some of these results are doubtful; see the notes after them."], "band_gap_eV": {"HSE06": 4.21, "DD-r²SCAN": 5.54, "HISS": 5.39, "r²SCAN": 3.02}, "level_above_valence_band_eV": {"HSE06": 1.51, "DD-r²SCAN": 2.31, "HISS": 2.2, "r²SCAN": 0.67}, "distance_between_the_minima_u½Å": {"HSE06": 3.86, "DD-r²SCAN": 3.96, "HISS": 4.03, "r²SCAN": 3.75}, "longest_move_of_an_atom_Å": {"HSE06": 0.27, "DD-r²SCAN": 0.29, "HISS": 0.29, "r²SCAN": 0.26}, "part_of_each_relaxation_energy_from_ions_beyond_the_cell_eV": 0.3, "states": [{"charge": 2, "net_spin_μB": 1, "structure_in_HSE06": "One Hf lies on a 6-fold site of Ga, with 5 O at 1.96 to 2.12 Å. A 3-fold site of O is empty, 2.08 Å from the Hf.", "relaxation_is_a_rough_one_from_an_extended_curve_in": "r²SCAN", "relaxation_energy_eV": {"HSE06": 1.28, "DD-r²SCAN": 1.41, "HISS": 1.47, "r²SCAN": 1.12}, "phonon_energy_meV": {"HSE06": 22, "DD-r²SCAN": 23, "HISS": 23, "r²SCAN": 22}, "Huang_Rhys_factor": {"HSE06": 48.0, "DD-r²SCAN": 52.0, "HISS": 54.0, "r²SCAN": 42.0}}, {"charge": 1, "net_spin_μB": 0, "structure_in_HSE06": "One Hf lies on a 6-fold site of Ga, with 5 O at 1.99 to 2.13 Å. A 3-fold site of O is empty, 1.99 Å from the Hf.", "relaxation_energy_eV": {"HSE06": 1.47, "DD-r²SCAN": 1.56, "HISS": 1.63, "r²SCAN": 1.35}, "phonon_energy_meV": {"HSE06": 28, "DD-r²SCAN": 29, "HISS": 29, "r²SCAN": 28}, "Huang_Rhys_factor": {"HSE06": 45.0, "DD-r²SCAN": 48.0, "HISS": 50.0, "r²SCAN": 41.0}}], "electron_capture": {"reaction": "Hf_Ga–v_O(+2) + e⁻ → Hf_Ga–v_O(+1)", "centre": "attractive", "energy_released_eV": {"HSE06": 2.7, "DD-r²SCAN": 3.23, "HISS": 3.19, "r²SCAN": 2.35}, "barrier_rests_on_an_extended_curve_in": "HSE06 and r²SCAN", "Marcus's_barrier_eV": {"HSE06": 0.32, "DD-r²SCAN": 0.51, "HISS": 0.43, "r²SCAN": 0.25}, "emitted_light_eV": {"HSE06": 1.23, "DD-r²SCAN": 1.67, "HISS": 1.56, "r²SCAN": 1.0}, "its_width_at_0_K_eV": {"HSE06": 0.53, "DD-r²SCAN": 0.54, "HISS": 0.55, "r²SCAN": 0.51}, "absorbed_light_that_frees_the_carrier_eV": {"HSE06": 3.98, "DD-r²SCAN": 4.64, "HISS": 4.66}, "doubts_on_the_cross_section": "An attractive centre often captures much faster through its hydrogen-like states.", "direct_multiphonon_cross_section_at_300_K_cm²": {"HSE06": 1.3e-15, "DD-r²SCAN": 5.6e-18, "HISS": 4.3e-17, "r²SCAN": 1e-14}, "its_range_among_the_hybrids_in_decades": 2.4, "in_HSE06": {"coupling_eV_per_u½Å": 0.087, "coupling_taken_at": "Hf_Ga–v_O(+1)", "Sommerfeld_factor_at_300_K": 15.0, "coefficient_at_300_K_cm³_per_s": 2.8e-08, "cross_section_cm²": {"150 K": 2.4e-16, "450 K": 4.7e-15}, "its_activation_energy_near_300_K_eV": 0.08}}, "hole_capture": {"reaction": "Hf_Ga–v_O(+1) + h⁺ → Hf_Ga–v_O(+2)", "centre": "repulsive", "energy_released_eV": {"HSE06": 1.51, "DD-r²SCAN": 2.31, "HISS": 2.2, "r²SCAN": 0.67}, "barrier_rests_on_an_extended_curve_in": "r²SCAN", "barrier_on_the_curves_eV": {"HSE06": 0.01, "r²SCAN": 0.05}, "Marcus's_barrier_eV": {"HSE06": 0.0, "DD-r²SCAN": 0.11, "HISS": 0.07, "r²SCAN": 0.06}, "emitted_light_eV": {"HSE06": 0.23, "DD-r²SCAN": 0.9, "HISS": 0.73}, "its_width_at_0_K_eV": {"DD-r²SCAN": 0.52, "HISS": 0.53}, "absorbed_light_that_frees_the_carrier_eV": {"HSE06": 2.98, "DD-r²SCAN": 3.87, "HISS": 3.83, "r²SCAN": 2.02}, "doubts_on_the_cross_section": "A point charge overstates the repulsion of so heavy or weakly screened a carrier.", "direct_multiphonon_cross_section_at_300_K_cm²": {"HSE06": 2.8e-20, "DD-r²SCAN": 3.2e-22, "HISS": 1.9e-21, "r²SCAN": 5e-21}, "its_range_among_the_hybrids_in_decades": 1.9, "in_HSE06": {"coupling_eV_per_u½Å": 0.0064, "coupling_taken_at": "Hf_Ga–v_O(+2)", "Sommerfeld_factor_at_300_K": 1.4e-05, "coefficient_at_300_K_cm³_per_s": 1.7e-13, "cross_section_cm²": {"150 K": 9.1e-22, "450 K": 1.3e-19}, "its_activation_energy_near_300_K_eV": 0.11}}, "agreement_between_methods": {"the_level_lies": {"in the gap's lower half": "HSE06, DD-r²SCAN, HISS and r²SCAN"}, "the_lower_barrier_on_the_curves_is": {"the hole's": "HSE06, DD-r²SCAN, HISS and r²SCAN"}, "the_electron's_capture_is": {"inverted": "HSE06, DD-r²SCAN, HISS and r²SCAN"}, "the_hole's_capture_is": {"inverted": "HSE06, DD-r²SCAN and HISS", "not inverted": "r²SCAN"}, "range_of_λ_among_the_hybrids_as_percent_of_its_mean": 12}, "atoms_in_HSE06": {"orbital_that_takes_the_carrier": "By Löwdin's projections at x = 0.5 and one k-point, which can make like atoms differ, it has 24% on Ga1 (mostly p), 24% on Ga2 (mostly p), 8% on Hf1 (mostly d), 6% on O6 (mostly p) and 6% on O7 (mostly p), and 4% on the half of the atoms that is furthest from the defect.", "bonds_and_near_distances_that_change_most_Å_from_+2_to_+1": ["Ga2–Ga1 3.066 → 2.619", "Ga2–Hf1 3.560 → 3.242", "Ga1–Hf1 3.557 → 3.244", "Ga2–O8 1.824 → 1.897", "Ga1–O9 1.825 → 1.898", "Ga2–O7 1.799 → 1.858", "Ga1–O6 1.799 → 1.858", "Ga2–O10 1.842 → 1.897", "Ga1–O11 1.841 → 1.896"], "shortest_distances_between_a_vacancy's_neighbours_Å": ["Ga–Ga 3.07 → 2.62 (3.04 in the perfect crystal)", "Ga–Hf 3.56 → 3.24 (3.33 in the perfect crystal)", "Ga–Hf 3.56 → 3.24 (3.33 in the perfect crystal)"], "columns": "atom | place at x = 0, in Å from the defect's middle | move to x = 1, in Å | moments at x = 0 and 1, in μB | Bader charges likewise", "nearest_atoms": ["Hf1 | 1.03 0.00 0.17 | -0.09 0.00 -0.02 | 0.12 0.00 | 2.67 2.67", "Ga1 | -2.12 1.53 -0.48 | 0.15 -0.22 0.04 | 0.24 0.00 | 1.61 1.35", "Ga2 | -2.12 -1.54 -0.48 | 0.15 0.23 0.04 | 0.24 0.00 | 1.61 1.35", "O1 | 2.89 0.01 0.78 | -0.05 -0.01 0.01 | 0.01 0.00 | -1.33 -1.35", "O2 | 1.13 1.57 -1.05 | 0.04 0.00 -0.01 | 0.01 0.00 | -1.35 -1.35", "O3 | 1.13 -1.57 -1.05 | 0.04 0.00 -0.01 | 0.01 0.00 | -1.35 -1.35", "O4 | 0.71 -1.53 1.60 | 0.00 0.00 0.01 | 0.00 0.00 | -1.38 -1.38", "O5 | 0.71 1.53 1.60 | 0.00 0.00 0.01 | 0.00 0.00 | -1.38 -1.38", "O6 | -2.46 1.50 -2.25 | 0.00 0.01 0.02 | 0.05 0.00 | -1.31 -1.34", "O7 | -2.46 -1.51 -2.25 | 0.00 0.00 0.03 | 0.05 0.00 | -1.31 -1.33", "O8 | -3.36 -1.50 0.85 | 0.01 -0.01 -0.01 | 0.04 0.00 | -1.32 -1.34", "O9 | -3.37 1.50 0.85 | 0.01 0.01 -0.01 | 0.04 0.00 | -1.32 -1.34", "O10 | -1.04 -3.00 -0.17 | 0.01 0.06 0.00 | 0.02 0.00 | -1.32 -1.33", "O11 | -1.05 3.00 -0.16 | 0.02 -0.06 0.00 | 0.02 0.00 | -1.32 -1.33"]}, "curves_in_HSE06": {"columns": "x | Q in u½Å | the cell's energy in eV above its own minimum, of Hf_Ga–v_O(+2) | of Hf_Ga–v_O(+1). Brackets mark a point that the curve leaves out, as one charge's electrons are changing their state there or before it, and a dash one that wasn't obtained.", "points": ["-2.01 | -7.77 | 2.271 | –", "-1.35 | -5.22 | 1.342 | (4.088)", "-0.84 | -3.26 | 0.576 | (3.113)", "-0.39 | -1.50 | 0.129 | 2.046", "0.00 | 0.00 | 0.000 | 1.170", "0.25 | 0.97 | 0.058 | 0.695", "0.50 | 1.93 | 0.236 | 0.325", "0.75 | 2.90 | 0.543 | 0.086", "1.00 | 3.86 | 0.982 | 0.000", "1.32 | 5.12 | 1.746 | 0.162", "1.62 | 6.25 | (2.475) | 0.625", "1.90 | 7.34 | – | 1.430", "2.18 | 8.41 | – | 2.640"]}, "host_crystal": {"primitive_cell_Å": ["0.0000 3.0398 0.0000", "-1.3888 0.0000 5.6410", "6.1283 -1.5199 0.0022"], "supercell_matrix": [[-2, -2, -1], [-4, 1, 0], [1, -1, -2]], "nearest_image_Å": 12.6, "means_over_directions_in_r²SCAN": {"optical_permittivity": 3.78, "static_permittivity": 11.0, "mean_longitudinal_optical_phonon_meV": 80}, "masses_of_one_band_and_valley_in_HSE06": {"electron": {"density_of_states": 0.27, "harmonic_mean": 0.27}, "hole": {"density_of_states": 3.7, "harmonic_mean": 3.6}}}, "notes_on_the_results": {"notes_with_values_in_HSE06_unless_they_name_another_method": ["This Hf_Ga–v_O(+2) lies 1.03 eV above the lowest that was found at that charge, which lies on site 1 of O's 3 kinds (3 Ga at a mean 1.91 Å in the crystal) and site 2 of Ga's 2 kinds (6 O at a mean 2.00 Å in the crystal) and is no longer the defect as it's named. The level between the two charges' lowest states, which needs a change of site, is at 2.54 eV from the valence band's edge.", "Hf_Ga–v_O(+2) is never the lowest charge if another defect of the same atoms counts at +3 and the lowest form at +2 doesn't (a negative U), by at least 0.77 eV: +3 and +1 are equal at 2.63 eV from the valence band's edge, though their lowest states and its own aren't all on one kind of site.", "In the search for starts this pair at +2 and +1 lay above its separated parts at every Fermi level, so there it isn't bound, and would last only while they can't move."]}, "run_times": ["HSE06 relaxation and search for lower electronic states in our DFT code, 4 runs (169 atoms): 22 to 37 s each on one H100.", "HSE06 in our DFT code: both charges' relaxations, the points of both curves, and the searches for lower electronic states (169 atoms): 174 s on one H100.", "HSE06 relaxation of the perfect supercell, and band edges in the primitive cell, in our DFT code (170 atoms): 19 s on one H200.", "HSE06 electron–phonon couplings with the band edges in our DFT code (169 atoms): 172 s on one H100.", "DD-r²SCAN in our DFT code: both charges' relaxations, the points of both curves, and the searches for lower electronic states (169 atoms): 244 s on one H100.", "DD-r²SCAN relaxation of the perfect supercell, and band edges in the primitive cell, in our DFT code (170 atoms): 17 s on one H200.", "HISS in our DFT code: both charges' relaxations, the points of both curves, and the searches for lower electronic states (169 atoms): 241 s on one H100.", "HISS relaxation of the perfect supercell, and band edges in the primitive cell, in our DFT code (170 atoms): 51 s on one H200.", "r²SCAN in our DFT code: both charges' relaxations, the points of both curves, and the searches for lower electronic states (169 atoms): 953 s on 32 vCPUs (AMD EPYC 9755).", "r²SCAN relaxation of the perfect supercell, and band edges in the primitive cell, in our DFT code (170 atoms): 20 s on 32 vCPUs (AMD EPYC)."]}